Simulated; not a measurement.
{"formula": "ZrMnP", "space_group": "Pnma", "property": "a calculation that gave no result", "of": {"calculation": "magnetocrystalline anisotropy", "settings": {"functional": "r2SCAN", "self-consistent": false}}, "method": {"name": "magnetocrystalline anisotropy, for the crystal as relaxed in r²SCAN", "program": "dft"}, "notes": ["The remaining notes are on the crystal's structure and ground state.", "r²SCAN can give a metal moments that are too large, or that the real one lacks, and can choose the wrong order."], "caution": "The crystal's structure or ground state is in some doubt; see the notes after the results.", "structure": {"cell": {"a": 6.451, "b": 3.631, "c": 7.586}, "sites": [["Zr", "4c", 0.033, 0.25, 0.1761], ["Mn", "4c", 0.1347, 0.25, 0.5598], ["P", "4c", 0.2652, 0.25, 0.8721]], "relaxed_in": "r²SCAN", "starting_structure": "a calculated one from the Materials Project"}, "ground_state": {"method": "r²SCAN", "program": "dft", "energy_above_hull_meV_per_atom": 0, "magnetic_order": "ferromagnetic", "kind_of_order_is_decided_in_this_method": false}, "notes_on_the_results": {"notes": ["The anisotropy is not settled, since the spins' response to spin–orbit coupling comes out unstable. An unstable response may be the method's fault, or the calculated collinear order may be no minimum.", "The remaining notes are on the crystal's structure and ground state.", "Learned potentials relaxed some other structures of this formula and put them higher, and DFT didn't calculate them, so one may still be lower.", "The magnetic order is undecided, since the lowest states are too close to rank with confidence."]}, "run_times": {"this_calculation": ["r²SCAN single point with force-theorem magnetic anisotropy, stopped by an error, 3 runs (12 atoms, 250 k-points, spin-polarised): 29 to 63 s each on 16 vCPUs (AMD EPYC), summing to 2.2 min."]}}